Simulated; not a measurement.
{"formula": "MnFe2", "space_group": "I4/mmm", "property": "magnetic moments under pressure", "method": {"name": "r²SCAN, from cells of slightly less and more volume with the shape and atoms relaxed, at 0 K", "program": "dft", "known_error": "In our tests of r²SCAN on three strongly magnetic metals, the net moment's fall with pressure was within 12% of the measured one in two of them, but three times too small in YFe₂, and in 29 crystals whose d ln m/d ln V was 1 or more, another meta-GGA found no magnetic order in half, and typically differed by a factor of two in the rest."}, "notes": ["r²SCAN can give V, Cr or Mn moments that are too large, or that the real metal lacks, and may then make it far too soft. In one test, on ten metals in which a third or more of the atoms were of those elements and had at least 1 μB, three bulk moduli were 24 to 43% below the measured ones, and the rest within 18%.", "The remaining notes are on the crystal's structure and ground state.", "r²SCAN puts the magnetic metals Cr, Fe and Co too low in energy beside many of their compounds, so one that has been made can seem unstable, most of all where that element is among its competing phases.", "r²SCAN can give a metal moments that are too large, or that the real one lacks, and can choose the wrong order.", "r²SCAN's large moments on Mn made several metals' volumes over 5% too large in our tests."], "caution": "Some of these results are doubtful; see the notes after them.", "structure": {"cell": {"a": 2.94, "c": 8.5}, "sites": [["Mn", "2a", 0, 0, 0], ["Fe", "4e", 0, 0, 0.3272]], "relaxed_in": "r²SCAN", "starting_structure": "a calculated one from the Alexandria database"}, "values": {"log_moment_slope_with_log_volume": 0.91, "hydrostatic_bulk_modulus_GPa": 113}, "ground_state": {"method": "r²SCAN", "program": "dft", "energy_above_hull_meV_per_atom": 101, "magnetic_order": "antiferromagnetic"}, "notes_on_the_results": {"notes": ["With 2% less and more volume (steps of 0.02 in ln V), and the shape and atoms relaxed, in the same magnetic order, the pressure changes by +2.37 and −2.13 GPa, which is a bulk modulus of 113 GPa. Each 1% of volume changes a by 0.37% and c by 0.27%.", "The integral of the spin density's size, which is 3.01 μB per atom, changes by −1.85% when squeezed and by +1.78% when stretched, so d ln m/d ln V is 0.91.", "Its elastic constants didn't settle whether the structure is mechanically stable, and these results are for it with its symmetry kept.", "The remaining notes are on the crystal's structure and ground state.", "The crystal's relaxation began in space group Cmcm with 6 atoms in the primitive cell, and ended within 0.03 Å of the higher symmetry of space group I4/mmm.", "Against the structure on which the magnetic orders were first compared, the lowest one's relaxation strains the crystal by up to 3.1% and shifts atoms by up to 0.09 Å."]}, "run_times": {"this_property": ["r²SCAN relaxation in a fixed cell, 5 runs (12 atoms, 576 k-points, spin-polarised): from 16 s (2 steps) to 31 s (3 steps) on 16 vCPUs, summing to 1.9 min."]}}